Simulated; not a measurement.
{"formula": "Hf4Nb2Sn3C3", "space_group": "C2/c", "property": "relaxed structure and formation energy", "method": {"name": "r²SCAN", "program": "dft", "known_error": "On alloys and other crystals with few anions or none in our tests, it missed measured formation enthalpies by 0.05 eV per atom and volumes by 1.5% on average. Its competing phases and elements may have used any of our builds. Put on one zero, their energies agreed within 0.13 meV per atom in nine of ten, but about one magnetic run in fifty ended in another state."}, "notes": ["A learned potential took the relaxation's first steps, and DFT finished it. No distortion of lower symmetry was looked for, except any that an order of spins or orbitals brings, so the crystal may be unstable against one.", "The values with spin–orbit coupling rest on a further run, with no atom moved. All the others leave it out.", "The hull is built from a list of measured and predicted phases of these elements, in the same method. Most of those were relaxed by a learned potential and then loosely by DFT, which in a few left the potential's cell as it was.", "In our tests the cohesive energies of 22 transition metals missed by 0.4 eV per atom on average, and a compound carries its elements' errors in proportion.", "The states at the Fermi level are averaged over about 0.1 eV.", "A label such as Hf1 counts that element's sites, in the structure's order.", "Our list of phases has no other structure of this formula, so none was compared.", "r²SCAN puts grey tin, the reference for Sn, about 0.1 eV per atom too far below white tin, the metal (against the real difference in Mehl et al., arXiv:2010.07168). So a metal's formation energy can be about 0.1 eV too high for each Sn atom, as our fit to measured intermetallics also finds, with a wide scatter. That changes its energy above the hull only where elemental Sn is a competing phase."], "structure": {"cell": {"a": 9.821, "b": 5.682, "c": 14.743, "beta": 102.8}, "sites": [["Hf", "8f", 0.1121, 0.0817, 0.0871], ["Hf", "8f", 0.2202, 0.0844, 0.4129], ["Nb", "8f", 0.0575, 0.4153, 0.9178], ["Sn", "4e", 0, 0.9041, 0.25], ["Sn", "8f", 0.1608, 0.4227, 0.2496], ["C", "4c", 0.25, 0.25, 0], ["C", "8f", 0.0832, 0.2504, 0.5]], "relaxed_in": "r²SCAN", "before_relaxation": {"source": "a calculated one from the Open Quantum Materials Database", "space_group": "C2/c", "cell": {"a": 9.849, "b": 5.692, "c": 14.841, "beta": 102.81}, "sites": [["Hf", "8f", 0.1123, 0.0821, 0.0867], ["Hf", "8f", 0.2204, 0.0841, 0.4132], ["Nb", "8f", 0.057, 0.4155, 0.9176], ["Sn", "4e", 0, 0.9053, 0.25], ["Sn", "8f", 0.161, 0.4229, 0.2498], ["C", "4c", 0.25, 0.25, 0], ["C", "8f", 0.0835, 0.2496, 0.5]]}}, "values": {"formation_energy_eV_per_atom": -0.717, "energy_above_hull_meV_per_atom": 8, "cohesive_energy_eV_per_atom": 6.63, "band_gap_eV": 0.0, "states_at_fermi_level_per_eV_per_atom": 0.37, "unenhanced_sommerfeld_coefficient_mJ_per_K2_per_mol_of_atoms": 0.87, "density_g_per_cm3": 10.7, "volume_Å3_per_atom": 16.71, "magnetic_order": "none", "formation_energy_with_spin_orbit_eV_per_atom": -0.718, "band_gap_with_spin_orbit_eV": 0.0, "states_at_fermi_level_with_spin_orbit_per_eV_per_atom": 0.37, "dimensions_of_bonding": 3, "is_polar": false, "nearest_neighbours_Å": {"Nb–C": 2.22, "Hf–C": 2.26, "Nb–Sn": 3.02}, "neighbours": {"Hf1 and Hf2": "3 C at 2.26 to 2.28 Å, 3 Sn at 3.03 to 3.04 Å, 4 Nb at 3.08 to 3.30 Å and 5 Hf at 3.13 to 3.30 Å", "Nb": "3 C (1 at 2.22 and 2 at 2.24 Å), 3 Sn (2 at 3.02 and 1 at 3.03 Å), 1 Nb at 3.05 Å and 8 Hf at 3.08 to 3.30 Å", "Sn1 and Sn2": "2 Nb at 3.02 to 3.03 Å, 4 Hf at 3.03 to 3.04 Å and 6 Sn at 3.16 to 3.34 Å [anticuboctahedron]", "C1": "2 Nb at 2.22 Å and 4 Hf (2 at 2.27 and 2 at 2.28 Å) [CNb₂Hf₄ octahedron, angles 87 to 93°]", "C2": "2 Nb at 2.24 Å and 4 Hf (2 at 2.26 and 2 at 2.27 Å) [CNb₂Hf₄ octahedron, angles 86 to 94°]"}, "lowest_mixture_of_other_formulas": [{"formula": "Hf3SnC2", "space_group": "P6_3/mmc", "share_of_atoms": 0.636, "formation_energy_eV_per_atom": -0.948, "structure_is_by_analogy": true}, {"formula": "HfNb6Sn6", "space_group": "P6/mmm", "share_of_atoms": 0.197, "formation_energy_eV_per_atom": -0.242, "structure_is_by_analogy": true}, {"formula": "Nb2SnC", "space_group": "P6_3/mmc", "share_of_atoms": 0.151, "formation_energy_eV_per_atom": -0.486, "structure_is_from": "the Materials Project"}, {"formula": "Sn", "share_of_atoms": 0.015}], "energy_above_that_mixture_meV_per_atom": 8}, "notes_on_the_results": {"notes": ["Through its 3 C, each Hf shares edges with 2 Hf and 1 Nb, and corners with 5 Hf (Hf–C–Hf 92 to 180°) and 4 Nb. Through its 3 C, Nb shares edges with 2 Hf and 1 Nb, and corners with 8 Hf and 1 Nb (Nb–C–Nb 180°). That count leaves out Sn.", "The formation energy is relative to hcp Hf, bcc Nb, grey Sn and graphite.", "The relaxed crystal is itself among the listed phases, one from OQMD.", "No lower state came from starting with parallel or opposed spins."]}, "run_times": {"relaxation_and_ground_state": ["The learned potential PET-MAD, first guess at the structure, which DFT may not use (24 atoms): 12 s on 4 vCPUs (Intel Xeon).", "r²SCAN single point (24 atoms, 24 k-points, spin-polarised): 50 s on 4 vCPUs (Intel Xeon).", "r²SCAN single point, 11 runs: from 16 s (24 atoms, 72 k-points, light settings) to 91 s (48 atoms, 50 k-points, spin-polarised, light settings) on 16 vCPUs, summing to 8.0 min.", "r²SCAN relaxation (24 atoms, 96 k-points, 6 steps): 39 s on 16 vCPUs (Intel Xeon).", "r²SCAN single point with band energies (24 atoms, 120 k-points, bands at 164 k-points): 51 s on 16 vCPUs (Intel Xeon).", "r²SCAN single point with density of states (24 atoms, 50 k-points, 400-point k-mesh for the density of states): 48 s on 16 vCPUs (Intel Xeon).", "r²SCAN+SOC single point with density of states (24 atoms, 50 k-points, 400-point k-mesh for the density of states): 3.9 min on 16 vCPUs (Intel Xeon).", "Together these used 3.8 vCPU-hours."]}}